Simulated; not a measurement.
{"what": "Decomposition of IrF4 in the gas", "formula": "IrF4", "about": "The first step by which one uncharged molecule falls into two, in the gas, which competes with atomic layer deposition. Routes of several steps, chains of radicals, reactions between molecules and those on surfaces weren't searched, and any of them can be far faster. The molecule is a precursor, a co-reactant or a possible by-product of a cycle that deposits a conductor, and may never have been made. Formulas show which atoms are joined, and no multiple bonds.", "method": {"program": "The DFT code, in Gaussian basis sets, with all electrons and scalar relativity (X2C), but for the values that are marked as in plane waves.", "search": "The learned potential OrbMol-v2 searched each species' shapes, conformers and spins. It also ranked the breaking of every bond outside a ring, and the usual eliminations, in which an atom or group moves through a ring of up to six to another that then leaves. It sought the saddles of up to six with low products. DFT followed the loss of each ligand from a metal, and what the potential found likeliest of the rest. Retro-ene steps, those that break two bonds of a ring, and most within one alkyl group weren't searched.", "structures": "The lowest few forms of each low spin, and the saddles, were relaxed in PBE0-D3(BJ), which also gave the harmonic vibrations. That used x2c-TZVPPall on C and H, and the energies' basis on other atoms.", "energies": "Single points on those structures, each with a search for lower electronic states, in x2c-TZVPPall (quadruple zeta from K on) with added diffuse functions, and with no counterpoise correction. Open shells are unrestricted, and so is a singlet where that lowers it. Each species has the spin that is lowest in ωB97M-V, which is the main method, and a saddle has the molecule's. ωB97M(2) is a double hybrid, which can fail badly for a partly filled d shell.", "CCSD(T)": "On restricted Hartree–Fock orbitals, in x2c-TZVPPall, plus MP2's change on going to x2c-QZVPPall with added diffuse functions. Hf to Hg instead have cc-pwCVTZ-PP and cc-pwCVQZ-PP, with core potentials. The valence is correlated, with any shells just under it. It isn't extrapolated to a complete basis.", "plane_waves": "Four functionals that are used on metals' surfaces are shown for comparison, and enter no rate. They are PAW single points on the same structures and spins, with 10 Å or more between periodic images, and cutoffs centred on 510 or 570 eV. RPBE has no dispersion, and optB88-vdW is close kin to rev-vdW-DF2, so their agreement shows little.", "thermal_terms": "An ideal gas of rigid rotors with unscaled harmonic vibrations, in one conformer. The entropy of modes under about 100 cm⁻¹ is damped by Grimme's formula. All the methods share these terms, and the spin–orbit shift.", "charges_and_bond_orders": "Intrinsic charges come from the DFT code's own form of intrinsic atomic orbitals, and bond orders are Wiberg–Mayer indices in similar orbitals.", "rates": "A channel with a saddle has transition-state theory's rate, with no tunnelling. One without is a rough ceiling, as no path was calculated: the equilibrium constant, times the rate at which its products would rejoin at every collision of hard spheres 5 Å across. That ceiling and kT/h cap every channel. A barrier to rejoining, a change of spin or the need to line up can make the real rate lower by powers of ten. Each is then slowed to 100 Pa of N2 by Lindemann and Hinshelwood's formula, with strong collisions and harmonic states. They're forward rates alone, and an error of 10 kJ/mol changes one 8-fold at 300 °C. The shared entropies' error can be tenfold too, and isn't in the spread."}, "check_against_measurements": "On 30 measured transition metals' bond enthalpies (nearly all to F, Cl or methyl, and none of them to Zr or Hf), ωB97M-V is off by a mean of 18 kJ/mol (4.8%), and passes the marks that were set beforehand. Those had too few cases like this molecule's fastest channel to check it. Against 5 measured rates of silanes' and aluminium alkyls' eliminations at high pressure, the rates were off by a mean factor of 18.1 in ωB97M-V, 19.8 in PBE0-D3(BJ) and 86.0 in r²SCAN-D4. As free-energy barriers, in ωB97M-V, 8 differences between them of over 0.2 eV (0.68 on average) were 29% off, and 100% had the right sign. So ωB97M-V missed our pass mark (tenfold, with differences under 50% off and 85% right in sign). No transition metal's rate was checked, nor the slowing at low pressure.", "searched": {"starts_of_the_molecule": 50, "channels_ranked_by_the_learned_potential": 2, "saddles_sought": 0, "saddles_that_it_found": 0}, "doubts": ["Some of these results are doubtful; see the notes after them."], "channels": [{"reaction": "IrF4 → IrF3 + F", "how": "a ligand leaves the metal", "products_less_the_molecule": {"enthalpy_at_298_K_kJ_per_mol": {"ωB97M-V": 372.7, "PBE0-D3(BJ)": 382.1, "r²SCAN-D4": 422.4, "ωB97M(2)": 375.8, "CCSD(T)": 374.2}, "agreement": "They agree on its sign, and span 50 kJ/mol, or 13% of ωB97M-V's.", "the_same_in_plane_waves": {"rev-vdW-DF2": 434.0, "r²SCAN+rVV10": 425.0, "optB88-vdW": 426.4, "RPBE": 393.0}, "spin–orbit_shift_within_those_kJ_per_mol (self-consistent two-component PBE0's)": -8.7, "PBE0-D3(BJ)_entropy_at_298_K_and_1_bar_J_per_mol_K": 150}, "ceiling_on_the_forward_rate_at_300_°C": {"log10_per_s_in_100_Pa_of_N2": {"ωB97M-V": -17.9, "PBE0-D3(BJ)": -18.7, "r²SCAN-D4": -22.1, "ωB97M(2)": -18.2, "CCSD(T)": -18.0}, "in_ωB97M-V": {"at_high_pressure": {"log10_per_s": -16.2, "Arrhenius_energy_kJ_per_mol": 371, "log10_of_the_prefactor_per_s": 17.6}, "log10_of_the_share_of_10_Pa_of_this_reactant_that_this_step_alone_would_split_at_equilibrium": -11.0}}}], "these_channels_together": {"conditions": "10 Pa of the vapour in 100 Pa of N2. In ωB97M-V at 300 °C the fastest is IrF4 → IrF3 + F, which has only a ceiling. It's for single molecules, with no oligomer counted.", "fastest_of_them_at_300_°C": "the same in every method", "log10_of_the_ceiling_on_the_forward_rate_per_s": {"100 °C": {"ωB97M-V": -35.2, "PBE0-D3(BJ)": -36.5, "r²SCAN-D4": -41.9, "ωB97M(2)": -35.6, "CCSD(T)": -35.4}, "200 °C": {"ωB97M-V": -24.7, "PBE0-D3(BJ)": -25.6, "r²SCAN-D4": -29.8, "ωB97M(2)": -25.0, "CCSD(T)": -24.8}, "300 °C": {"ωB97M-V": -17.9, "PBE0-D3(BJ)": -18.7, "r²SCAN-D4": -22.1, "ωB97M(2)": -18.2, "CCSD(T)": -18.0}, "400 °C": {"ωB97M-V": -13.3, "PBE0-D3(BJ)": -13.9, "r²SCAN-D4": -16.7, "ωB97M(2)": -13.5, "CCSD(T)": -13.4}}, "spread_across_methods_in_powers_of_ten": {"100 °C": 6.6, "200 °C": 5.1, "300 °C": 4.1, "400 °C": 3.5}, "°C_at_which_the_ceiling_on_the_forward_rate_reaches_0.01_per_s": {"ωB97M-V": "over 800", "PBE0-D3(BJ)": "over 800", "r²SCAN-D4": "over 800", "ωB97M(2)": "over 800", "CCSD(T)": "over 800"}, "°C_at_which_IrF4 → IrF3 + F_alone_would_split_1%_of_10_Pa_of_its_reactant_at_equilibrium": {"ωB97M-V": "over 800", "PBE0-D3(BJ)": "over 800", "r²SCAN-D4": "over 800", "ωB97M(2)": "over 800", "CCSD(T)": "over 800"}}, "species": [{"species": "IrF4", "spin_in_ωB97M-V": "quartet", "spins_relaxed_in_DFT": ["doublet", "quartet", "sextet"], "other_low_spins'_electronic_energies_over_it_kJ_per_mol": {"broken-symmetry doublet": {"ωB97M-V": 61.8, "PBE0-D3(BJ)": 59.0, "r²SCAN-D4": 53.1, "ωB97M(2)": 58.2}}, "in_PBE0-D3(BJ)": {"ligands": [{"ligand": "F", "count": 4, "distances_Å": {"Ir–F": [1.83]}, "summed_bond_order": 0.74, "intrinsic_charge_e": -0.46}], "centre's_charge_e": {"intrinsic": 1.83, "Bader": 2.1}, "dipole_moment_D": 0.0, "highest_filled_level_eV": -10.01, "orbital_gap_eV": 4.21, "zero_point_energy_kJ_per_mol": 23.8, "entropy_at_298_K_J_per_mol_K": 332, "atoms_Å": "Ir 0.000 0.000 0.000; F 1.198 -0.225 1.365; F -1.198 0.224 -1.365; F -1.370 -0.439 1.131; F 1.370 0.441 -1.130"}}, {"species": "IrF3", "spin_in_ωB97M-V": "triplet", "spins_relaxed_in_DFT": ["singlet", "triplet", "quintet"], "other_low_spins'_electronic_energies_over_it_kJ_per_mol": {"broken-symmetry singlet": {"ωB97M-V": 34.5, "PBE0-D3(BJ)": 34.4, "r²SCAN-D4": 33.3, "ωB97M(2)": 34.2}}, "in_PBE0-D3(BJ)": {"ligands": [{"ligand": "F", "count": 2, "distances_Å": {"Ir–F": [1.83]}, "summed_bond_order": 0.75, "intrinsic_charge_e": -0.48}, {"ligand": "F", "count": 1, "distances_Å": {"Ir–F": [1.843]}, "summed_bond_order": 0.82, "intrinsic_charge_e": -0.44}], "centre's_charge_e": {"intrinsic": 1.41, "Bader": 1.62}, "atoms_Å": "Ir 0.000 0.000 0.000; F -0.148 1.279 1.300; F -1.236 0.699 -1.175; F 0.476 -1.465 -0.989"}}, {"species": "F", "spin_in_ωB97M-V": "doublet"}], "relaxed_again_in_plane_waves": {"method": "From the same search, relaxed in rev-vdW-DF2 with the spin held, and with vibrations by finite differences. Its entropy is harmonic, at 1 bar, with softer modes raised to 50 cm⁻¹.", "species": [{"species": "IrF4", "in_rev-vdW-DF2": {"spin": "quartet", "entropy_at_298_K_J_per_mol_K": 334, "wavenumbers_cm⁻¹_(imaginary_as_negative)": "132 195 238 239 255 638 681 690 690"}, "other_low_spins'_electronic_energies_over_it_kJ_per_mol": {"doublet": {"rev-vdW-DF2": 41.6, "r²SCAN+rVV10": 52.2, "optB88-vdW": 42.3, "RPBE": 44.0}}}]}, "notes_on_the_results": {"doubts": ["The DFT code warned of IrF3 in CCSD(T) (reference not lowest), so that method's value is less sure."]}, "run_times": ["search over shapes, conformers and spins, with the learned potential OrbMol-v2, 2 runs (4 to 5 atoms): 24 to 28 s each on 4 vCPUs (AMD EPYC, Intel Xeon).", "rev-vdW-DF2 relaxations and vibrations in plane waves, in the DFT code (5 atoms): 4,048 s on 8 vCPUs (AMD EPYC).", "single points in four functionals in plane waves, in the DFT code, 5 runs (1 to 5 atoms): 52 to 172 s each on 8 vCPUs (AMD EPYC).", "PBE0-D3(BJ) relaxations and vibrations, in the DFT code, 3 runs (1 to 5 atoms): 5 to 4,237 s each on 4 vCPUs (AMD EPYC).", "single points in four functionals, with PBE0's charges and bond orders, in the DFT code, 5 runs (1 to 5 atoms): 7 to 296 s each on 4 vCPUs (AMD EPYC).", "survey of the ways to fall apart, with the learned potential OrbMol-v2 (5 atoms): 19 s on 4 vCPUs (AMD EPYC).", "PBE0 single points without and with spin–orbit coupling, in the DFT code, 3 runs (2 to 5 atoms): 4 to 40 s each on 4 vCPUs (AMD EPYC).", "CCSD(T) in a triple-zeta basis, and MP2 in a quadruple-zeta one, in the DFT code, 3 runs (4 to 5 atoms): 181 to 255 s each on 8 vCPUs (AMD EPYC).", "CCSD(T) in a triple-zeta basis, and MP2 in a quadruple-zeta one, in the DFT code (1 atoms): 4 s on 4 vCPUs (AMD EPYC)."]}